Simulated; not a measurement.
{"formula": "La2AsS", "space_group": "R-3m", "property": "orbital make-up of the electronic states", "method": {"name": "r²SCAN+rVV10, with Löwdin's projections of the states", "program": "our DFT code", "known_error": "In our tests on 61 crystals, our DFT code and VASP agreed within 0.05 eV on a centre and 1 point on a share nine times in ten, but another choice of orbitals often changes a share by 10 to 60% of itself, and typically moves a centre by 0.1 eV, or by 0.3 for an early metal's d and 0.7 for a metal's p."}, "notes": ["Our DFT code projects the states on free atoms' orbitals, made orthogonal by Löwdin's method, and our own script averages over energy, so counts and shares are approximate.", "A shell's centre is the mean energy of the middle 80% of its filled states, over all its element's atoms, and its marks are the means around their 10% and 90% points. Its count includes its share of the bonds, so a formally empty shell has one too.", "Energies are from the Fermi level, and states are counted down to −12 eV, or −17 for La 5d, As 4s, As 4p and S 3p. A shell may have gaps between its marks, so its centre is a mean and needn't be a level. Weight in a distant band can pull a mark far out, and the centre too.", "Densities of states are of both spins, and are converged to about 5%, except beside narrow peaks and in dips. Those at the Fermi level are averaged over about 0.1 eV, so beside a steep edge they take in its tail.", "The rest of the states lies in shells that aren't named, such as most elements' outer s, or in no orbital, as between the atoms. Most metals' empty p shells aren't projected on, so their neighbours' counts and shares take in part of that weight.", "The d shell of La is wide enough to take in part of the neighbours' states, so its weight in the filled states and at the Fermi level can be too high.", "The f shell of La is empty in the free atom, so its count is mixed in from other states, and its weight in the filled states and at the Fermi level depends much on the projection."], "values": {"filled_shells": {"La 5d": {"electrons_per_atom": 2.0, "centre_eV": null, "lower_mark_eV": null, "upper_mark_eV": -0.4}, "La 4f": {"electrons_per_atom": 0.2, "centre_eV": -2.38, "lower_mark_eV": -5.0, "upper_mark_eV": -0.2}, "As 4s": {"electrons_per_atom": 1.4, "centre_eV": -10.5, "lower_mark_eV": -10.6, "upper_mark_eV": -10.4}, "As 4p": {"electrons_per_atom": 3.7, "centre_eV": -2.54, "lower_mark_eV": -3.3, "upper_mark_eV": -2.1}, "S 3p": {"electrons_per_atom": 4.6, "centre_eV": -4.48, "lower_mark_eV": -4.9, "upper_mark_eV": -3.5}}, "states_at_the_fermi_level_per_eV_per_atom": 0.36, "mean_states_per_eV_per_atom_in_ranges_from_the_fermi_level": {"−1.5 to 0 eV": 0.17, "−0.3 to 0 eV": 0.34, "0 to 0.3 eV": 0.4, "0 to 1.5 eV": 0.72}, "shares_at_the_fermi_level_percent": {"La 5d": 73, "La 4f": 14, "As 4p": 5, "S 3p": 3, "the rest": 5}, "states_at_the_fermi_level_per_eV_per_atom_of_its_element": {"La 5d": 0.53, "La 4f": 0.099, "As 4s": 0.001, "As 4p": 0.075, "S 3p": 0.049}}, "structure": {"cell": {"a": 4.273, "c": 20.749}, "sites": [["La", "6c", 0, 0, 0.2493], ["As", "3a", 0, 0, 0], ["S", "3b", 0, 0, 0.5]], "relaxed_in": "r²SCAN+rVV10", "starting_structure": "a calculated one from the Alexandria database"}, "ground_state": {"method": "r²SCAN+rVV10", "program": "our DFT code", "energy_above_hull_meV_per_atom": 0, "magnetic_order": "none"}, "notes_on_the_results": {"notes": ["Part of La 5d lies far down, among the s bands, which pull its lower mark down to −9.0 eV, and can pull its centre too, which comes out at −3.21 eV, so neither is given as a value.", "Within 1.5 eV of the Fermi level the density of states, per eV and atom and averaged over about 0.1 eV, is highest (1.29) at the upper end of that range. Unaveraged, it is under 0.002, as in a gap or a very light band, from about −1.73 to −1.33 eV."]}, "run_times": {"this_property": ["Our DFT code, r²SCAN+rVV10 single point with density of states (4 atoms, 10×10×10 k-mesh, 18×18×18 k-mesh for the density of states): 14 s on 16 vCPUs (AMD EPYC)."]}}